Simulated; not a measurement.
{"formula": "ZnIn2Cl2F2", "space_group": "C2/m", "property": "spin–orbit splittings at the band edges", "method": {"name": "r²SCAN with spin–orbit coupling", "program": "dft", "known_error": "In our tests on 11 semiconductors with no atom heavier than tellurium, r²SCAN's split-off energies were typically 5% under the measured ones (in Carrier and Wei, arXiv:cond-mat/0403409), while its gaps are usually too narrow, and its spin splittings have had only one test against measurement (Sakano et al., arXiv:1205.3005)."}, "notes": ["The bands, and so the gap, were made self-consistent with spin–orbit coupling, with no atom moved.", "The crystal has an inversion, which with time reversal keeps every level twofold, so no band's spins are split.", "Coordinates of k are in the reciprocal axes of the conventional cell.", "The remaining notes are on the crystal's structure and ground state.", "The gap of a halide in r²SCAN+rVV10 is typically 25 to 35% too narrow, by our tests."], "structure": {"cell": {"a": 12.407, "b": 3.509, "c": 8.064, "beta": 123.48}, "sites": [["Zn", "2a", 0, 0, 0], ["In", "4i", 0.1684, 0, 0.7285], ["Cl", "4i", 0.4268, 0, 0.7495], ["F", "4i", 0.1779, 0, 0.0408]], "relaxed_in": "r²SCAN+rVV10", "starting_structure": "a calculated one from the Alexandria database"}, "values": {"r²SCAN_gap_without_the_coupling_eV": 1.76, "r²SCAN_gap_with_the_coupling_eV": 1.74, "valence_top_at": "near k = (0.98, 0.44, −0.48)", "conduction_bottom_at": "near k = (0, 0.5, 0.5)", "valence_spin_splitting_meV": 0, "valence_spin_splitting_coefficient_α_eV_Å": 0, "conduction_spin_splitting_meV": 0, "conduction_spin_splitting_coefficient_α_eV_Å": 0}, "ground_state": {"method": "r²SCAN+rVV10", "program": "dft", "energy_above_hull_meV_per_atom": 16, "magnetic_order": "none"}, "notes_on_the_results": {"notes": ["Without the coupling, neither edge is a threefold level that lies clear of the other bands, so no split-off energy is given."]}, "run_times": {"this_property": ["r²SCAN single point, 2 runs (7 atoms): 7 s (81 k-points) and 12 s (288 k-points) on 4 vCPUs (Intel Xeon).", "r²SCAN single point with band energies, 3 runs (7 atoms, 81 k-points): from 13 s (bands at 45 k-points) to 18 s (bands at 140 k-points) on 4 vCPUs (Intel Xeon), summing to 47 s.", "r²SCAN+SOC single point with band energies (7 atoms, 81 k-points, with a search for the band edges over many further k-points): 5 s on 16 vCPUs (AMD EPYC).", "Together these used 5.7 vCPU-minutes."]}}